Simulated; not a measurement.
{"formula": "Na2BaTiO4", "space_group": "I-42m", "property": "refractive index and optical absorption", "method": {"name": "r²SCAN by independent particles, moved to HSE06's gap, without excitons, local fields, phonons or spin–orbit coupling", "program": "dft", "known_error": "In our tests on 54 crystals with direct gaps over 1.2 eV, it missed the refractive index measured below the gap by 3% on average, while Abbe numbers were about a quarter too high, and absorption near the edge was often only half the measured."}, "notes": ["The onsets share the error of HSE06's gap. In our tests on 35 oxides of early transition metals to which it gave over 4 eV, HSE06's gap was always wider than the measured one, mostly an edge of absorption, by 1.0 eV on average.", "The remaining notes are on the crystal's structure and ground state.", "In a wide-gap oxide of Ti, V, Nb, Ta, Mo or W, the gap in r²SCAN is typically 0 to 15% below the measured edge of absorption, by our tests."], "values": {"refractive_index_at_long_wavelengths": 1.81, "electronic_permittivity": 3.27, "refractive_index_at_589_nm": 1.84, "refractive_index_at_589_nm_by_polarisation": {"across c": 1.84, "along c": 1.85}, "birefringence_at_long_wavelengths": 0.011, "birefringence_at_589_nm": 0.01, "abbe_number": 36, "onset_of_direct_absorption_at_1_per_μm_eV": 6.12, "onset_above_band_gap_eV": 0.4, "onset_of_direct_absorption_at_10_per_μm_eV": 6.36, "direct_absorption_at_589_nm_per_μm": 0, "efficiency_of_an_ideal_solar_cell_0.5_μm_thick_by_direct_absorption_percent": 0.0}, "structure": {"cell": {"a": 5.813, "c": 7.174}, "sites": [["Na", "4d", 0, 0.5, 0.25], ["Ba", "2a", 0, 0, 0], ["Ti", "2b", 0, 0, 0.5], ["O", "8i", 0.1833, 0.1833, 0.3559]], "relaxed_in": "r²SCAN", "starting_structure": "a calculated one from the Alexandria database"}, "ground_state": {"method": "r²SCAN", "program": "dft", "energy_above_hull_meV_per_atom": 7, "magnetic_order": "none"}, "notes_on_the_results": {"notes": ["Every transition is moved up by 0.92 eV, which makes the least direct gap 5.89 eV, as in HSE06. The band gap in HSE06 is 5.72 eV, and without phonons nothing is absorbed between the two.", "The transition across r²SCAN's least direct gap, at Γ, is forbidden or nearly so: its Kane energy 2|p|²/m is under 0.01 eV. The first transition at that point whose mean Kane energy is 1 eV or more lies 0.75 eV higher.", "The polarisations' onsets lie close together: their spread, from where one reaches 1 per μm to where all do, is 0.03 eV.", "Up to 13 eV, the mean ε₂, smoothed by 0.1 eV, has peaks of 4.5 at 6.9 eV and 7.4 at 8.5 eV."]}, "run_times": {"this_property": ["HSE06 single point with band energies (8 atoms, 75 k-points, bands at 4 k-points): 11 s on 16 vCPUs (AMD EPYC).", "r²SCAN single point with independent-particle optics (8 atoms, 5×5×5 k-mesh, 68 bands, k·p interpolation between the k-points): 41 s on 4 vCPUs (Intel Xeon).", "r²SCAN single point with independent-particle optics (8 atoms, 5×5×5 k-mesh, 1 k-point for the optics, 27 empty bands): 12 s on 4 vCPUs (Intel Xeon).", "Together these used 6.5 vCPU-minutes."]}}